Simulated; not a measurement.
{"formula": "Sr2ErRuO6", "space_group": "P2_1/c", "property": "band gap and magnetic moments under pressure", "method": {"name": "r²SCAN, from cells of slightly less and more volume with the shape and atoms relaxed, at 0 K", "program": "our DFT code", "known_error": "In our tests of r²SCAN on nine mostly stiff crystals without moments, the gap's dE/d ln V was on average 1.0 eV from the measured one and its dE/dP 7 meV per GPa, though a soft crystal's error per GPa can be many times that, and those tests say nothing of a magnet's slopes; none of those tests used our PAW files with 4f in the core."}, "notes": ["With 4f held in the core, the band edges are those of the other electrons, and the real crystal may have a 4f level between them.", "The remaining notes are on the crystal's structure and ground state.", "Er is calculated as trivalent, with its 4f electrons held in the core, so their moment and levels are left out. Its PAW file is pslibrary's, regenerated with an added f projector that was set by agreement with VASP.", "r²SCAN can choose the wrong magnetic order, or give one to a crystal that really has none."], "caution": "Some of these results are doubtful; see the notes after them.", "values": {"gap_slope_with_pressure_meV_per_GPa": -4.9, "gap_slope_with_log_volume_eV": 0.76, "least_direct_gap_slope_with_log_volume_eV": 0.66, "log_moment_slope_with_log_volume": 0.11, "hydrostatic_bulk_modulus_GPa": 155}, "structure": {"cell": {"a": 5.748, "b": 5.774, "c": 9.936, "beta": 125.05}, "sites": [["Sr", "4e", 0.2574, 0.0308, 0.7507], ["Er", "2a", 0, 0, 0], ["Ru", "2d", 0.5, 0, 0.5], ["O", "4e", 0.1966, 0.015, 0.2651], ["O", "4e", 0.268, 0.7031, 0.0357], ["O", "4e", 0.3362, 0.2306, 0.0369]], "relaxed_in": "r²SCAN", "starting_structure": "a measured one from the Crystallography Open Database"}, "ground_state": {"method": "r²SCAN", "program": "our DFT code", "energy_above_hull_meV_per_atom": 0, "band_gap_eV": 1.07, "magnetic_order_without_4f_moments": "antiferromagnetic"}, "notes_on_the_results": {"notes": ["With 2% less and more volume (steps of 0.02 in ln V), and the shape and atoms relaxed, in the same magnetic order, the pressure changes by +3.25 and −2.97 GPa, which is a bulk modulus of 155 GPa. Each 1% of volume changes a by 0.31%, b by 0.35% and c by 0.33%, and the angles too.", "The r²SCAN gap changes by −16 meV when squeezed and by +15 meV when stretched, so dE/d ln V is 0.76 eV and dE/dP is −4.9 meV per GPa.", "The least direct gap changes by −14 meV when squeezed and by +13 meV when stretched, so its dE/d ln V is 0.66 eV and its dE/dP is −4.2 meV per GPa.", "The integral of the spin density's size, which is 0.30 μB per atom, changes by −0.22% when squeezed and by +0.22% when stretched, so d ln m/d ln V is 0.11.", "A slope of under 1 eV in the volume is within the method's error, so even its sign is unsure.", "The remaining notes are on the crystal's structure and ground state.", "Without a U, the gap in r²SCAN of a compound with moments on an open d shell can be several times too narrow.", "The ground state leaves out spin–orbit coupling, which is strong on Ru, and can change or remove the moments, and with them the order and any gap."]}, "run_times": {"this_property": ["Our DFT code, r²SCAN relaxation in a fixed cell, 7 runs (20 atoms, 150 k-points, spin-polarised): from 31 s (2 steps) to 69 s (4 steps) on 16 vCPUs (AMD EPYC), summing to 5.9 min.", "Our DFT code, r²SCAN single point with band energies, 3 runs (20 atoms, 150 k-points, bands at 83 k-points, spin-polarised): 28 to 39 s each on 16 vCPUs (AMD EPYC), summing to 1.7 min.", "Together these used 2.0 vCPU-hours."]}}